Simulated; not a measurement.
{"formula": "EuYAuTe3", "space_group": "Cmcm", "property": "orbital make-up of the electronic states", "method": {"name": "r²SCAN+rVV10, with Löwdin's projections of the states", "program": "our DFT code", "known_error": "In our tests on 61 crystals, our DFT code and VASP agreed within 0.05 eV on a centre and 1 point on a share nine times in ten, but another choice of orbitals often changes a share by 10 to 60% of itself, and typically moves a centre by 0.1 eV, or by 0.3 for an early metal's d and 0.7 for a metal's p."}, "notes": ["Our DFT code projects the states on free atoms' orbitals, made orthogonal by Löwdin's method, and our own script averages over energy, so counts and shares are approximate.", "A shell's centre is the mean energy of the middle 80% of its filled states, over all its element's atoms, and its marks are the means around their 10% and 90% points. Its count includes its share of the bonds, so a formally empty shell has one too.", "Energies are from the valence-band top, and states are counted down to −12 eV, or −17 for Eu 5d, Y 4d, Te 5s and Te 5p. A shell may have gaps between its marks, so its centre is a mean and needn't be a level. Weight in a distant band can pull a mark far out, and the centre too.", "The shares of the highest filled and the lowest empty state are means over any states that are degenerate with them. Those within 0.3 eV can differ, since a flatter band nearby can outweigh that state.", "The rest of the states lies in shells that aren't named, such as most elements' outer s, or in no orbital, as between the atoms. Most metals' empty p shells aren't projected on, so their neighbours' counts and shares take in part of that weight.", "The d shells of Eu and Y are wide enough to take in part of the neighbours' states, so their weight in the filled states can be too high.", "The remaining notes are on the crystal's structure and ground state.", "r²SCAN can make the volume of a compound of divalent Eu 5% too small.", "r²SCAN puts europium's filled 4f states too high, so the real gap may be much wider than r²SCAN's.", "The ground state's two gaps alone don't show whether spin–orbit coupling has inverted the bands.", "With spin–orbit coupling a gap in r²SCAN+rVV10 is usually too narrow, unless the bands are inverted, so it needn't be nearer the real one than the gap without.", "r²SCAN+rVV10 can choose the wrong magnetic order, or give one to a crystal that really has none."], "caution": "The crystal's structure or ground state is in some doubt; see the notes after the results.", "values": {"filled_shells": {"Eu 5d": {"electrons_per_atom": 1.4, "centre_eV": null, "lower_mark_eV": null, "upper_mark_eV": -1.7}, "Eu 4f": {"electrons_per_atom": 7.0, "centre_eV": -0.17, "lower_mark_eV": -0.2, "upper_mark_eV": -0.1}, "Y 4d": {"electrons_per_atom": 1.9, "centre_eV": null, "lower_mark_eV": null, "upper_mark_eV": -1.7}, "Au 5d": {"electrons_per_atom": 9.7, "centre_eV": -4.98, "lower_mark_eV": -5.8, "upper_mark_eV": -2.6}, "Te 5s": {"electrons_per_atom": 1.7, "centre_eV": -11.9, "lower_mark_eV": -12.3, "upper_mark_eV": -9.4}, "Te 5p": {"electrons_per_atom": 4.5, "centre_eV": -3.34, "lower_mark_eV": -5.6, "upper_mark_eV": -1.6}}, "shares_within_0.3_eV_of_the_valence_band_top_percent": {"Eu 4f": 97, "Te 5p": 1, "Y 4d": 1}, "shares_within_0.3_eV_of_the_conduction_band_bottom_percent": {"Y 4d": 51, "Eu 5d": 25, "Te 5p": 7, "Eu 4f": 5, "Au 5d": 3, "Te 5s": 1, "the rest": 8}, "shares_of_the_highest_filled_state_percent": {"Eu 4f": 82, "Te 5p": 12, "Au 5d": 3, "Eu 5d": 2}, "shares_of_the_lowest_empty_state_percent": {"Y 4d": 43, "Eu 5d": 32, "Eu 4f": 10, "Te 5p": 3, "Au 5d": 3, "Te 5s": 1, "the rest": 8}, "other_spins_edge_below_the_valence_band_top_eV": 0.49, "other_spins_edge_above_the_conduction_band_bottom_eV": 0.14, "top_and_bottom_have_opposite_spins": false}, "structure": {"cell": {"a": 4.321, "b": 14.478, "c": 11.292}, "sites": [["Eu", "4c", 0, 0.2342, 0.25], ["Y", "4a", 0, 0, 0], ["Au", "4c", 0, 0.5323, 0.25], ["Te", "4c", 0, 0.9085, 0.25], ["Te", "8f", 0, 0.3536, 0.5559]], "relaxed_in": "r²SCAN+rVV10", "starting_structure": "a calculated one from the Alexandria database"}, "ground_state": {"method": "r²SCAN+rVV10", "program": "our DFT code", "energy_above_hull_meV_per_atom": 14, "magnetic_order": "ferromagnetic", "kind_of_order_is_decided_in_this_method": false}, "notes_on_the_results": {"notes": ["Part of Eu 5d lies far down, among the s bands, which pull its lower mark down to −11.8 eV, and can pull its centre too, which comes out at −4.57 eV, so neither is given as a value.", "Part of Y 4d lies far down, among the s bands, which pull its lower mark down to −9.7 eV, and can pull its centre too, which comes out at −3.64 eV, so neither is given as a value.", "These states are calculated without spin–orbit coupling, which would split Au 5d, Eu 4f and Te 5p, and could mix or swap the make-up of the band edges.", "The remaining notes are on the crystal's structure and ground state.", "The magnetic order is undecided, since the lowest states are too close to rank with confidence.", "The gap depends on the order: in r²SCAN+rVV10 and on the same k-points, another state, with opposed spins and no net moment, has a gap that is 0.13 eV wider."]}, "run_times": {"this_property": ["Our DFT code, r²SCAN+rVV10 single point with density of states (12 atoms, 147 k-points, 980-point k-mesh for the density of states, spin-polarised): 3.1 min on 16 vCPUs (Intel Xeon)."]}}